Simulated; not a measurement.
{"subject": "A step of wet etching: the Si–Si bond of Si(SiH₃)₂(OH)–SiH₃, attacked in water by H₂SO₅, as an oxidant, with 3 further water molecules", "context": "The cluster is a free molecule that stands for one site of silicon, with no lattice to hold it. The etchant is met in sulfuric acid with H₂O₂. Clusters and etchants are crossed systematically, so this needn't be a workable etch, and one step's rate isn't a film's etch rate.", "cluster_smiles": "O[Si:1]([SiH3])([SiH3])[SiH3:2]", "etchant_smiles": "[OH:3][O:4]S(O)(=O)=O", "numbered_atoms": "1 is the centre, 2 leaves it, and 3 or an atom like it attacks, and parts from 4. Protons on N, O, S and halogens are free to move, so the names are of the starting forms.", "total_charge": 0, "method": {"search": "A learned potential (OrbMol-v2), with a correction for the solvent that we fitted to DFT, searched at random for the complexes, intermediates and saddles, with protons passing directly or by way of the other molecules. It kept only paths on which the named etchant breaks the named bond, though a water may bind the centre too, and which leave the cluster's other bonds whole. So an attack by another of the molecules, on another bond or on a capping group may be faster. Most of that search ran on a quicker network that we taught to copy the potential, which then refined the lowest. All structures are closed shells, so no path by way of radicals, or of the solid's own electrons and holes, was searched.", "structures_and_vibrations": "B3LYP-D4 in PySCF, in a C-PCM continuum of water with SMD's radii (but at least 2 Å for metals), then converged the lowest candidates, followed each saddle downhill to both its ends by relaxations in short steps, and gave the vibrations, by differences of its forces. Its basis is def2-SVP on H to F, and def2-TZVP on heavier atoms without the main groups' f functions, with diffuse functions on N, chalcogens and halogens. Every structure, vibration and energy here is from DFT or beyond. ", "energies": "Final energies are single points by PySCF, in the def2-TZVPD basis with density fitting, in SMD's continuum of water at 25 °C, with SMD18's radii for Br and I and at least 2 Å for each metal. Elements past Kr have def2's scalar-relativistic core potentials, and there is no other relativity, no spin–orbit coupling and no counterpoise correction. The second continuum is C-PCM, with 1.2 times the van der Waals radii (1.32 Å for H, and at least 2.4 Å for metals) and no surface tensions. The values in a vacuum are on the same structures. There most ions with two or more negative charges don't bind their last electrons, which only the basis holds in. CCSD(T) is a composite estimate of its basis limit in a vacuum, with ωB97M-V's solvation energy added: Hartree–Fock in quadruple zeta, MP2's correlation extrapolated from triple and quadruple zeta (both by PySCF), and Psi4's DLPNO-CCSD(T) less its local MP2 in triple zeta, with its normal cut-offs, but for a tight one on pairs and looser ones on triples. The bases are jun-cc-pV(n+d)Z for H, B to F and Al to Cl, cc-pwCVnZ for the d block, and aug-cc-pwCVnZ less its highest diffuse shell for the heavier p block, with core potentials from Cu on. The d block's outer cores and the heavier p block's d shells are correlated, and other cores are frozen. On 14 small reactions of ours, the local approximation was 0.014 eV (0.6% of their mean size) from canonical CCSD(T) on average, and at most 0.04 eV (3%), and bound every complex a little too weakly.", "charges_and_bond_orders": "Charges, Wiberg's bond orders (both in intrinsic atomic orbitals) and frontier levels are ωB97M-V's in SMD. Atoms are numbered by their lines in that point's own structure, and angles are in degrees.", "free_energies": "A free energy adds to each method's energy the zero-point and thermal terms of a rigid rotor and harmonic oscillator, with Grimme's free-rotor entropy for soft modes, at 1 mol/L. Each state is the lowest arrangement that was found for it, with no symmetry number or entropy of conformers, so values are for one bond. Changes of conformer and of hydrogen bonds, the moves of protons away from an intermediate's centre or within the reactants' and products' complexes, and a metal's uptake of water are all taken to be fast.", "barriers_and_rates": "The barrier is the largest rise in free energy along the path, from the separate reactants, their complex, or any intermediate that is reached before that rise's top. B3LYP-D4, with estimated thermal terms, judges which minima off the path are so reached. But where such a minimum seemed deep enough to raise the barrier, and its way in lay within about 30 kJ/mol of that top, ωB97M-V at 25 °C settles it for all methods. Every method's barrier is along the path that is lowest by ωB97M-V, which needn't be its own lowest. Rates are Eyring's, with no tunnelling or recrossing. The continuum is that of pure water at 25 °C at every temperature, which is a rough stand-in for a hot or concentrated bath, and its own entropy is counted in the energy. Bringing molecules together costs a gas's entropy here, so a barrier from the separate reactants probably grows too fast with temperature, by roughly 15 kJ/mol in 100 K, and these rates give no reliable activation energy."}, "known_errors": "These calculations missed their check against measurements, in every method. On 31 measured rates of molecules in water, ωB97M-V's barriers are 13 kJ/mol (17%) off on average, which is over a hundredfold in rate. It orders 49 of 53 clearly different pairs of molecules' rates rightly, but its differences are about as far off as the measured ones are large. Against 19 etch rates of Si, Ge and their compounds, each taken as one site's barrier, it's 27 kJ/mol (30%) off, and orders only 16 of 21 clear pairs rightly, so it doesn't predict selectivities. Its 22 activation energies are 30 kJ/mol (51%) too low on average. No molecule tested an oxidation, fluoride's attack on Si, or any bond of Si or Ge but Si–O, and nothing tested HfO₂, ZrO₂, a low-k film or any III–V compound but AlN. For Si–Si and Si–H bonds, ωB97M-V's barriers are 4 kJ/mol (5%) off on average against five etch rates of silicon, in baths with no oxidant. In our oxidations by peroxides, ωB97M-V is on average 14 kJ/mol (about 12% of the barrier) above CCSD(T) at 100 highest saddles whose O–O is over 1.7 Å, by up to 49, but on average level with it at 292 shorter ones. So a barrier with a long O–O is probably too high, and its choice between two mechanisms with unlike O–O lengths is unreliable. The products' complex is the lowest oxidised form that was found, which may lie further steps beyond the last saddle. In our own tests, three new searches in place of the one, with an earlier and less thorough way of following them up, moved 102 barriers by 4 kJ/mol (6%) on average, 13 of them by over 10, and by at most 26. Converging and vibrating the structures again in a triple-zeta basis on every atom moved 21 smaller cases' barriers by 1.2 kJ/mol (1.4%) on average, and by at most 4. The forces leave out the grid's response. Adding it, on a finer grid, moved 34 structures' free energies by 0.3 kJ/mol on average (0.4% of a typical barrier), and by at most 3.", "separate_reactants": {"about": "The zero of every level is the cluster alone at 1 mol/L, and the etchant together with its waters at 1 mol/L, each in the continuum. That leaves out the coming together of HSO₅⁻ and H₃O⁺ from a dilute bath, whose free energy is +20 kJ/mol by ωB97M-V at 1 mol/L, from three waters round each.", "cluster": {"centre": "Si2", "centre's_charge": 0.52, "centre's_neighbours": [{"atoms": "Si2–Si5", "group": "SiH₃, which leaves", "length_ang": 2.355, "bond_order": 0.95, "charge": 0.36}, {"atoms": "Si2–O1", "group": "OH", "length_ang": 1.682, "bond_order": 0.74, "charge": -0.9, "hydrogen_bonds_accepted": 0, "angle_from_the_leaving_atom": 111}, {"atoms": "Si2–Si3", "group": "SiH₃", "length_ang": 2.348, "bond_order": 0.97, "charge": 0.39, "angle_from_the_leaving_atom": 110}, {"atoms": "Si2–Si4", "group": "SiH₃", "length_ang": 2.355, "bond_order": 0.95, "charge": 0.36, "angle_from_the_leaving_atom": 109}], "highest_filled_eV": -9.275, "lowest_empty_eV": 0.667}, "etchant_with_its_waters": {"molecules": "HSO₅⁻ + H₃O⁺ + 2 H₂O", "highest_filled_eV": -10.793}}, "mechanism": "oxidation in several steps", "lowest_path_found": [{"point": "the reactants' complex", "molecules": "HSO₅⁻ + Si₄H₁₀O + H₃O⁺ + 2 H₂O", "free_energy_at_25_C_kJ_per_mol": {"ωB97M-V": 16.0, "PBE0-D3(BJ)": 10.2, "r²SCAN-D4": 12.8, "LC-ωPBE-D3(BJ)": 13.0, "ωB97M-V in C-PCM": 17.5}, "energy_without_thermal_terms_by_ωB97M-V_kJ_per_mol": -38.3, "centre": "Si2", "centre's_charge": 0.48, "centre's_neighbours": [{"atoms": "Si2–Si5", "group": "SiH₃, which leaves", "length_ang": 2.355, "bond_order": 0.96, "charge": 0.36}, {"atoms": "Si2–O1", "group": "OH", "length_ang": 1.691, "bond_order": 0.71, "charge": -0.85, "hydrogen_bonds_accepted": 1, "angle_from_the_leaving_atom": 111}, {"atoms": "Si2–Si3", "group": "SiH₃", "length_ang": 2.35, "bond_order": 0.98, "charge": 0.39, "angle_from_the_leaving_atom": 109}, {"atoms": "Si2–Si4", "group": "SiH₃", "length_ang": 2.353, "bond_order": 0.96, "charge": 0.38, "angle_from_the_leaving_atom": 110}]}, {"point": "saddle 1", "what": "Between the two ends of its descents, Si2–O6 forms and H25 moves from O6 to O13.", "unstable_mode_per_cm": "151i", "that_mode_mostly_changes": ["O6–H25", "Si2–O6", "O13–H25"], "free_energy_at_25_C_kJ_per_mol": {"ωB97M-V": 79.8, "PBE0-D3(BJ)": 77.4, "r²SCAN-D4": 70.0, "LC-ωPBE-D3(BJ)": 80.1, "ωB97M-V in C-PCM": 79.5}, "energy_without_thermal_terms_by_ωB97M-V_kJ_per_mol": 31.0, "centre": "Si2", "centre's_charge": 0.56, "centre's_neighbours": [{"atoms": "Si2–Si5", "group": "SiH₃, which leaves", "length_ang": 2.356, "bond_order": 0.94, "charge": 0.37}, {"atoms": "Si2–O1", "group": "OH₂", "length_ang": 1.765, "bond_order": 0.57, "charge": -0.7, "hydrogen_bonds_accepted": 0, "angle_from_the_leaving_atom": 116}, {"atoms": "Si2–Si3", "group": "SiH₃", "length_ang": 2.412, "bond_order": 0.88, "charge": 0.27, "angle_from_the_leaving_atom": 96}, {"atoms": "Si2–Si4", "group": "SiH₃", "length_ang": 2.351, "bond_order": 0.95, "charge": 0.37, "angle_from_the_leaving_atom": 123}, {"atoms": "Si2–O6", "group": "O(O)", "length_ang": 2.118, "bond_order": 0.25, "charge": -0.5, "hydrogen_bonds_accepted": 1, "angle_from_the_leaving_atom": 83}], "other_changing_bonds": [{"atoms": "O6–H25", "length_ang": 1.359, "bond_order": 0.29}, {"atoms": "O13–H25", "length_ang": 1.098, "bond_order": 0.54}]}, {"point": "intermediate 1", "what": "an adduct", "molecules": "Si₄H₁₁SO₆⁻ + H₃O⁺ + 2 H₂O", "free_energy_at_25_C_kJ_per_mol": {"ωB97M-V": 78.0, "PBE0-D3(BJ)": 75.0, "r²SCAN-D4": 65.9, "LC-ωPBE-D3(BJ)": 80.2, "ωB97M-V in C-PCM": 79.6}, "energy_without_thermal_terms_by_ωB97M-V_kJ_per_mol": 28.1, "centre": "Si2", "centre's_charge": 0.61, "centre's_neighbours": [{"atoms": "Si2–Si5", "group": "SiH₃, which leaves", "length_ang": 2.366, "bond_order": 0.92, "charge": 0.35}, {"atoms": "Si2–O1", "group": "OH₂", "length_ang": 1.781, "bond_order": 0.55, "charge": -0.7, "hydrogen_bonds_accepted": 0, "angle_from_the_leaving_atom": 119}, {"atoms": "Si2–Si3", "group": "SiH₃", "length_ang": 2.434, "bond_order": 0.85, "charge": 0.23, "angle_from_the_leaving_atom": 93}, {"atoms": "Si2–Si4", "group": "SiH₃", "length_ang": 2.354, "bond_order": 0.94, "charge": 0.35, "angle_from_the_leaving_atom": 121}, {"atoms": "Si2–O6", "group": "O(O)", "length_ang": 1.95, "bond_order": 0.35, "charge": -0.51, "hydrogen_bonds_accepted": 1, "angle_from_the_leaving_atom": 84}], "imaginary_modes_counted_as_real_per_cm": ["15i"]}, {"point": "saddle 2", "what": "Between the two ends of its descents, Si5–O6 forms, Si2–Si5 breaks, O6–O7 breaks and H26 moves from O1 to O9.", "unstable_mode_per_cm": "199i", "that_mode_mostly_changes": ["O6–O7", "Si5–O6"], "free_energy_at_25_C_kJ_per_mol": {"ωB97M-V": 92.2, "PBE0-D3(BJ)": 85.3, "r²SCAN-D4": 69.4, "LC-ωPBE-D3(BJ)": 105.8, "ωB97M-V in C-PCM": 99.2}, "energy_without_thermal_terms_by_ωB97M-V_kJ_per_mol": 34.7, "centre": "Si2", "centre's_charge": 0.66, "centre's_neighbours": [{"atoms": "Si2–Si5", "group": "SiH₃, which leaves", "length_ang": 2.406, "bond_order": 0.83, "charge": 0.36}, {"atoms": "Si2–O1", "group": "OH₂", "length_ang": 1.847, "bond_order": 0.47, "charge": -0.69, "hydrogen_bonds_accepted": 0, "angle_from_the_leaving_atom": 128}, {"atoms": "Si2–Si3", "group": "SiH₃", "length_ang": 2.424, "bond_order": 0.84, "charge": 0.25, "angle_from_the_leaving_atom": 93}, {"atoms": "Si2–Si4", "group": "SiH₃", "length_ang": 2.351, "bond_order": 0.94, "charge": 0.34, "angle_from_the_leaving_atom": 119}, {"atoms": "Si2–O6", "group": "O(O)", "length_ang": 1.793, "bond_order": 0.52, "charge": -0.56, "hydrogen_bonds_accepted": 0, "angle_from_the_leaving_atom": 76}], "other_changing_bonds": [{"atoms": "Si5–O6", "length_ang": 2.643, "bond_order": 0.1}, {"atoms": "O6–O7", "length_ang": 1.555, "bond_order": 0.84}]}, {"point": "the products' complex", "molecules": "Si₄H₁₀O₂ + HSO₄⁻ + H₃O⁺ + 2 H₂O", "free_energy_at_25_C_kJ_per_mol": {"ωB97M-V": -507.9, "PBE0-D3(BJ)": -488.5, "r²SCAN-D4": -491.6, "LC-ωPBE-D3(BJ)": -504.1, "ωB97M-V in C-PCM": -510.9}, "energy_without_thermal_terms_by_ωB97M-V_kJ_per_mol": -574.3, "centre": "Si2", "centre's_charge": 1.03, "centre's_neighbours": [{"atoms": "Si2–Si5", "group": "SiH₃(O), which leaves", "length_ang": 3.128, "bond_order": 0, "charge": 1.02}, {"atoms": "Si2–O1", "group": "OH", "length_ang": 1.658, "bond_order": 0.77, "charge": -0.88, "hydrogen_bonds_accepted": 1}, {"atoms": "Si2–Si3", "group": "SiH₃", "length_ang": 2.355, "bond_order": 0.94, "charge": 0.34}, {"atoms": "Si2–Si4", "group": "SiH₃", "length_ang": 2.353, "bond_order": 0.94, "charge": 0.34}, {"atoms": "Si2–O6", "group": "O(Si)", "length_ang": 1.673, "bond_order": 0.69, "charge": -0.99, "hydrogen_bonds_accepted": 1}]}], "barrier": {"at_25_C_kJ_per_mol": {"ωB97M-V": 92.2, "PBE0-D3(BJ)": 85.3, "r²SCAN-D4": 70.0, "LC-ωPBE-D3(BJ)": 105.8, "ωB97M-V in C-PCM": 99.2}, "range_over_the_methods_kJ_per_mol": 35.8, "that_range_as_percent_of_ωB97M-V's_barrier": 39, "by_ωB97M-V_it_runs": "from the separate reactants to saddle 2", "its_parts_by_ωB97M-V_kJ_per_mol": {"energy_in_a_vacuum": 45.9, "the_continuum": -11.2, "zero_point_energy": 2.7, "thermal_enthalpy": -0.1, "minus_T_times_entropy": 55.0}, "the_same_rise_by_the_structures'_B3LYP-D4_kJ_per_mol": 85.8}, "rates": [{"celsius": 25, "barrier_by_ωB97M-V_kJ_per_mol": 92.2, "log10_of_the_rate_per_second_with_1_mol_per_L_of_etchant_with_its_parts_together": {"ωB97M-V": -3.4, "PBE0-D3(BJ)": -2.2, "r²SCAN-D4": 0.5, "LC-ωPBE-D3(BJ)": -5.7, "ωB97M-V in C-PCM": -4.6}}, {"celsius": 80, "barrier_by_ωB97M-V_kJ_per_mol": 102.8, "log10_of_the_rate_per_second_with_1_mol_per_L_of_etchant_with_its_parts_together": {"ωB97M-V": -2.3, "PBE0-D3(BJ)": -1.3, "r²SCAN-D4": 1.0, "LC-ωPBE-D3(BJ)": -4.3, "ωB97M-V in C-PCM": -3.4}}, {"celsius": 130, "barrier_by_ωB97M-V_kJ_per_mol": 112.3, "log10_of_the_rate_per_second_with_1_mol_per_L_of_etchant_with_its_parts_together": {"ωB97M-V": -1.6, "PBE0-D3(BJ)": -0.7, "r²SCAN-D4": 1.3, "LC-ωPBE-D3(BJ)": -3.4, "ωB97M-V in C-PCM": -2.5}}], "another_path": {"mechanism": "oxidation in one step", "points": ["the reactants' complex", {"point": "saddle 3", "what": "Between the two ends of its descents, Si2–O6 forms, Si5–O6 forms, Si2–Si5 breaks and O6–O7 breaks.", "unstable_mode_per_cm": "571i", "that_mode_mostly_changes": ["O6–O7", "Si5–O6", "Si2–O6"], "free_energy_at_25_C_kJ_per_mol": {"ωB97M-V": 116.4, "PBE0-D3(BJ)": 95.1, "r²SCAN-D4": 63.2, "LC-ωPBE-D3(BJ)": 136.0, "ωB97M-V in C-PCM": 121.7}, "energy_without_thermal_terms_by_ωB97M-V_kJ_per_mol": 54.5, "centre": "Si2", "centre's_charge": 0.54, "centre's_neighbours": [{"atoms": "Si2–Si5", "group": "SiH₃(O), which leaves", "length_ang": 2.441, "bond_order": 0.77, "charge": 0.47}, {"atoms": "Si2–O1", "group": "OH", "length_ang": 1.671, "bond_order": 0.73, "charge": -0.87, "hydrogen_bonds_accepted": 1, "angle_from_the_leaving_atom": 127}, {"atoms": "Si2–Si3", "group": "SiH₃", "length_ang": 2.352, "bond_order": 0.96, "charge": 0.37, "angle_from_the_leaving_atom": 105}, {"atoms": "Si2–Si4", "group": "SiH₃", "length_ang": 2.362, "bond_order": 0.94, "charge": 0.38, "angle_from_the_leaving_atom": 97}, {"atoms": "Si2–O6", "group": "OH(O)(Si)", "length_ang": 2.652, "bond_order": 0.13, "charge": -0.42, "hydrogen_bonds_accepted": 0, "angle_from_the_leaving_atom": 49}], "other_changing_bonds": [{"atoms": "Si5–O6", "length_ang": 2.137, "bond_order": 0.26}, {"atoms": "O6–O7", "length_ang": 1.675, "bond_order": 0.72}]}, "the products' complex"], "barrier_at_25_C_kJ_per_mol": {"ωB97M-V": 116.4, "PBE0-D3(BJ)": 95.1, "r²SCAN-D4": 63.2, "LC-ωPBE-D3(BJ)": 136.0, "ωB97M-V in C-PCM": 121.7}}, "net_reaction": {"about": "That bond's reaction with the neutral reagent, between separate molecules in the continuum with no explicit water, each at 1 mol/L but for water, which is pure. The path's own products may differ from these, as by taking up water. Against eight measured equilibria, ωB97M-V's net reactions are 28 kJ/mol (109%) too favourable for the four in which HF replaces a borate's OH, and 6 (47%) off on average for the rest.", "smiles": "O=S(=O)(O)OO + O[Si]([SiH3])([SiH3])[SiH3] >> O=S(=O)(O)O + O[Si]([SiH3])([SiH3])O[SiH3]", "free_energy_at_25_C_kJ_per_mol": {"ωB97M-V": -539.4, "PBE0-D3(BJ)": -511.4, "r²SCAN-D4": -518.2, "LC-ωPBE-D3(BJ)": -531.5, "CCSD(T)": -545.6, "ωB97M-V in C-PCM": -540.7}, "energy_without_thermal_terms_by_ωB97M-V_kJ_per_mol": -544.3}, "starts_in_the_search": 7274, "series": ["Si–SiH₃, with OH or SiH₃ on the centre, in which what changes is the number of SiH₃ groups on the centre", "Si(OH)–SiH₃, with SiH₃ or GeH₃ on the centre, in which what changes is the number of GeH₃ groups on the centre", "M(OH) with three M′H₃ groups, one of which leaves, in which what changes is the elements M and M′", "Si(SiH₃)(OH)R–SiH₃, in which what changes is the group R on the centre", "Si(SiH₃)₂(OH)–SiH₃ with each etchant"], "structures_ang": {"the separate cluster": ["O 1.769 0.957 -0.796", "Si 0.400 0.199 -0.180", "Si 0.738 -2.098 -0.523", "Si 0.139 0.630 2.121", "Si -1.545 0.896 -1.312", "H 1.812 1.925 -0.749", "H 1.955 -2.570 0.191", "H -0.440 -2.839 0.001", "H 0.890 -2.403 -1.970", "H 1.317 0.153 2.893", "H -0.026 2.088 2.373", "H -1.073 -0.075 2.619", "H -1.761 2.358 -1.143", "H -2.724 0.178 -0.758", "H -1.449 0.602 -2.767"], "the reactants' complex": ["O -0.829 -0.596 0.512", "Si -1.543 -0.722 -1.016", "Si -2.871 1.195 -1.306", "Si -2.859 -2.671 -1.102", "Si 0.082 -0.791 -2.718", "O 2.976 0.414 -0.415", "O 2.912 0.237 1.016", "S 2.730 -1.363 1.401", "O 2.593 -1.210 2.841", "O 3.929 -2.037 0.959", "O 1.525 -1.824 0.721", "O -0.245 1.628 1.644", "O 1.146 2.424 -0.433", "O 1.207 1.087 3.659", "H -0.542 0.732 1.251", "H -3.610 1.073 -2.590", "H -2.018 2.412 -1.356", "H -3.851 1.343 -0.197", "H -3.913 -2.642 -0.054", "H -2.017 -3.879 -0.888", "H -3.511 -2.775 -2.434", "H 0.862 0.473 -2.768", "H -0.622 -0.965 -4.017", "H 1.021 -1.928 -2.531", "H 2.277 1.113 -0.529", "H 0.016 -1.097 0.651", "H 0.323 2.035 0.916", "H 0.351 1.423 2.469", "H 1.584 3.291 -0.404", "H 0.546 2.462 -1.197", "H 0.667 0.908 4.445", "H 1.684 0.249 3.468"], "saddle 1": ["O -0.995 -1.238 -0.784", "Si 0.471 -1.113 0.190", "Si 0.763 -3.500 0.376", "Si 0.235 -0.655 2.484", "Si 2.465 -0.698 -0.994", "O 0.130 0.948 -0.163", "O -1.116 1.461 0.402", "S -2.094 1.998 -0.805", "O -2.262 0.840 -1.689", "O -3.269 2.362 -0.049", "O -1.407 3.100 -1.458", "O -2.381 -3.318 -1.011", "O 1.634 2.682 0.704", "O 0.350 4.737 -0.063", "H -1.568 -2.103 -0.888", "H -0.234 -4.154 1.274", "H 0.732 -4.245 -0.917", "H 2.101 -3.752 0.987", "H -1.189 -0.841 2.874", "H 0.654 0.717 2.874", "H 1.045 -1.635 3.258", "H 3.577 -1.330 -0.235", "H 2.808 0.725 -1.239", "H 2.354 -1.387 -2.310", "H 1.001 1.869 0.324", "H -1.477 -0.443 -1.178", "H -2.321 -3.704 -1.900", "H -3.323 -3.119 -0.880", "H 1.630 2.634 1.676", "H 1.171 3.566 0.429", "H -0.329 4.287 -0.615", "H 0.844 5.310 -0.672"], "intermediate 1": ["O -1.036 -1.205 -0.872", "Si 0.456 -1.010 0.079", "Si 0.806 -3.418 0.151", "Si 0.286 -0.748 2.413", "Si 2.499 -0.609 -1.046", "O 0.139 0.891 -0.215", "O -1.098 1.403 0.404", "S -2.087 2.022 -0.754", "O -2.323 0.910 -1.679", "O -3.225 2.399 0.052", "O -1.375 3.125 -1.381", "O -2.387 -3.329 -1.075", "O 1.671 2.665 0.742", "O 0.417 4.692 0.000", "H -1.584 -2.080 -0.961", "H -0.098 -4.138 1.098", "H 0.689 -4.127 -1.159", "H 2.193 -3.678 0.643", "H 0.606 0.620 2.906", "H 1.210 -1.710 3.075", "H -1.095 -1.086 2.858", "H 2.807 0.795 -1.424", "H 2.505 -1.432 -2.287", "H 3.593 -1.104 -0.168", "H 1.093 1.891 0.351", "H -1.554 -0.423 -1.237", "H -2.281 -3.747 -1.945", "H -3.337 -3.137 -0.998", "H 1.664 2.570 1.712", "H 1.170 3.565 0.490", "H -0.009 5.176 0.726", "H -0.315 4.258 -0.499"], "saddle 2": ["O 0.221 -0.433 -0.950", "Si -0.247 -1.666 0.344", "Si -1.565 -2.772 -1.363", "Si -1.978 -0.884 1.728", "Si 0.895 -3.700 0.934", "O 1.171 -1.095 1.280", "O 1.177 0.404 1.691", "S 2.454 1.164 1.073", "O 2.240 1.144 -0.397", "O 2.291 2.493 1.639", "O 3.651 0.459 1.462", "O 0.305 4.233 0.632", "O -1.421 1.326 -1.969", "O 0.593 2.970 -1.523", "H -0.477 0.145 -1.391", "H -0.722 -3.523 -2.343", "H -2.491 -3.771 -0.754", "H -2.411 -1.844 -2.176", "H -2.630 0.295 1.089", "H -3.018 -1.939 1.869", "H -1.538 -0.476 3.090", "H 1.402 -3.849 2.324", "H -0.070 -4.811 0.690", "H 2.036 -3.907 0.000", "H -2.220 1.463 -1.432", "H 1.031 0.137 -0.797", "H 0.607 5.155 0.613", "H 0.990 3.739 1.135", "H 1.284 2.323 -1.200", "H -1.729 1.223 -2.886", "H -0.229 2.421 -1.723", "H 0.399 3.575 -0.689"], "the products' complex": ["O -1.181 -0.126 0.910", "Si -1.374 -0.474 -0.700", "Si -3.606 0.053 -1.234", "Si -0.730 -2.691 -1.155", "Si -0.411 1.723 -2.707", "O -0.337 0.513 -1.566", "O 2.697 -1.770 1.094", "S 1.888 -1.715 2.464", "O 2.399 -2.841 3.214", "O 0.468 -1.830 2.120", "O 2.195 -0.412 3.078", "O -0.481 2.394 1.631", "O 2.233 0.358 -0.464", "O 1.960 1.805 1.692", "H -0.867 1.506 1.419", "H -3.808 0.043 -2.706", "H -3.976 1.392 -0.703", "H -4.493 -0.970 -0.620", "H 0.746 -2.836 -1.074", "H -1.165 -3.038 -2.534", "H -1.373 -3.634 -0.204", "H 0.689 2.669 -2.421", "H -1.726 2.399 -2.606", "H -0.246 1.137 -4.056", "H 1.369 0.370 -0.933", "H -0.545 -0.693 1.422", "H 0.950 2.097 1.705", "H -0.845 2.648 2.493", "H 2.917 0.505 -1.137", "H 2.484 -0.998 0.488", "H 2.042 1.011 2.311", "H 2.128 1.406 0.779"], "saddle 3": ["O -0.867 -0.730 0.831", "Si -1.126 -0.632 -0.816", "Si -2.496 1.243 -1.195", "Si -2.125 -2.655 -1.514", "Si 0.578 -0.508 -2.558", "O 1.484 -0.195 -0.648", "O 2.967 -0.255 0.127", "S 2.798 -1.386 1.251", "O 2.551 -2.650 0.589", "O 1.636 -0.967 2.069", "O 4.062 -1.280 1.955", "O -1.483 1.194 2.649", "O 1.249 2.367 0.088", "O 1.015 1.533 2.567", "H -1.461 0.426 2.025", "H -2.842 1.328 -2.636", "H -1.769 2.479 -0.796", "H -3.748 1.151 -0.398", "H -1.099 -3.716 -1.694", "H -2.849 -2.462 -2.796", "H -3.090 -3.100 -0.473", "H 1.253 0.728 -3.016", "H -0.553 -0.660 -3.550", "H 1.400 -1.727 -2.720", "H 1.345 0.781 -0.431", "H 0.036 -0.907 1.184", "H -0.020 1.449 2.691", "H -1.832 0.849 3.486", "H 0.474 2.857 -0.234", "H 2.023 2.901 -0.157", "H 1.343 0.585 2.458", "H 1.145 1.957 1.660"]}, "run_times": ["search by a learned potential (OrbMol-v2) plus a model of solvation (32 atoms): 773 s on 32 vCPUs (AMD EPYC).", "convergence of saddles, with the descents to their ends, by B3LYP-D4 in C-PCM water, in PySCF, 3 runs (32 atoms): 707 to 1,966 s each on 16 vCPUs (AMD EPYC, Intel Xeon).", "relaxation of the lowest candidates by B3LYP-D4 in C-PCM water, in PySCF, 3 runs (32 atoms): 862 to 1,074 s each on 16 vCPUs (AMD EPYC).", "vibrations by B3LYP-D4 in C-PCM water, in PySCF, 6 runs (32 atoms): 994 to 1,392 s each on 32 vCPUs (AMD EPYC).", "search by a learned potential (OrbMol-v2) plus a model of solvation, 3 runs (15 to 17 atoms): 21 to 750 s each on 16 vCPUs (AMD EPYC).", "relaxation of the lowest candidates by B3LYP-D4 in C-PCM water, in PySCF, 4 runs (7 to 16 atoms): 36 to 224 s each on 4 vCPUs (AMD EPYC).", "vibrations by B3LYP-D4 in C-PCM water, in PySCF, 3 runs (15 to 17 atoms): 125 to 281 s each on 16 vCPUs (AMD EPYC, Intel Xeon).", "relaxation of the lowest candidates by B3LYP-D4 in C-PCM water, in PySCF (17 atoms): 199 s on 8 vCPUs (AMD EPYC).", "search by a learned potential (OrbMol-v2) plus a model of solvation, 2 runs (7 to 8 atoms): 141 to 193 s each on 4 vCPUs (AMD EPYC).", "vibrations by B3LYP-D4 in C-PCM water, in PySCF, 2 runs (7 to 8 atoms): 86 to 151 s each on 4 vCPUs (AMD EPYC).", "def2-TZVPD single points in PySCF, in four functionals in SMD water, and in ωB97M-V also in C-PCM and a vacuum, 6 runs (32 atoms): 891 to 1,684 s each on 8 vCPUs (AMD EPYC, Intel Xeon).", "def2-TZVPD single points in PySCF, in four functionals in SMD water, and in ωB97M-V also in C-PCM and a vacuum, 5 runs (7 to 17 atoms): 83 to 347 s each on 4 vCPUs (AMD EPYC)."]}